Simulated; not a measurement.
{"material": "Cmcm ScGe₂(001) on I4/mmm Pt₂Si(101)", "family": "joints between two conductors", "design": {"substrate": "Pt2Si", "film": "ScGe2", "fit": 1}, "method": "One abrupt interface between two stoichiometric slabs in vacuum, at 0 K, with the film strained to the substrate. Indices are on the axes of each space group's standard setting. Each crystal was relaxed beforehand in r²SCAN+rVV10 in VASP. The learned potential PET-MAD ranked its faces and endings, and with D3 chose the arrangement, and but for magnetic metals and some other magnets set the film's thinning and inner displacements and each slab's far face, which DFT holds as they are. r²SCAN+rVV10 in our DFT code (PAW, 480 eV, dipole correction) relaxed up to 6 Å on each side of the interface, and the same atoms of each slab alone, for up to three pairs of endings. The values are those of the pair with the highest work of separation less the cost of its two cuts, which is the potential's less what the bare slabs gain in DFT.", "check_against_measurements": {"summary": "The works were compared with published values for 30 pairs. The 6 pairs of solid elements, whose values rest on estimated surface energies, were 0.27 J/m² off (root mean square), but the 24 of a metal on a carbide, nitride or boride, mostly measured as liquid drops and then raised by 28% (the median by which the solid metals' calculated surface energies exceed their liquids' measured surface tensions), were 1.3 J/m² too high on average, and their differences hardly beat predicting none (1.15 against 1.26 J/m²). The work functions of 41 faces, nearly all of elements, were 0.31 eV off, and 0.11 eV too low on average. Works between other compounds, and the distance, are unchecked. About a fifth of the library was added after this comparison: most of its magnets, ordered alloys and semimetals, every crystal of over 24 atoms, and those with Pr, Nd or a noble gas.", "properties": {"work of separation": {"bar": "missed, with an error in a change of 1.18 J/m², against a bar of 0.45 and 1.44 for predicting no change", "least_change_taken_as_resolved": "1.45 J/m²"}, "contact potential": {"bar": "missed, with an error in a change of 0.41 eV, against a bar of 0.30 and 0.82 for predicting no change", "least_change_taken_as_resolved": "0.45 eV"}}}, "warnings": ["Nothing tests how far the two crystals would react in time, or whether this interface could be grown. Other faces, endings or oxygen contents can give very different values."], "substrate": {"formula": "Pt2Si", "space_group": "I4/mmm", "lattice_lengths_A": [3.938, 3.938, 5.954], "face": "(101)", "cells_in_the_ending": 1, "outer_planes_before_relaxing": "Pt, Si at 0.8 Å, Pt at 1.6 Å", "on_the_relaxed_bare_face": "each element's outermost atom lies at a depth of 0.0 Å for Pt and 0.5 Å for Si", "bare_work_function_eV": 5.07}, "film": {"formula": "ScGe2", "space_group": "Cmcm", "lattice_lengths_A": [3.868, 14.955, 3.777], "face": "(001)", "cells_in_the_ending": 1, "outer_planes_before_relaxing": "ScGe₂, ScGe₂ at 1.9 Å", "on_the_relaxed_bare_face": "each element's outermost atom lies at a depth of 0.0 Å for Ge and 0.1 Å for Sc", "note": "The lattice lengths are the unstrained crystal's, and the bare levels the strained film's.", "bare_work_function_eV": 4.1}, "fit": "2 cells of ScGe₂(001) on 4 of Pt₂Si(101), with [100] along [010], in 56.2 Å² and 90 atoms; the film is strained by +1.8% and −4.5% in the plane and +0.8% along its normal", "values": {"work_of_separation_J_per_m2": 2.69, "shortest_distance_across_A": 2.38, "contact_potential_eV": -0.97}, "standard_errors": {}, "definitions": {"work_of_separation_J_per_m2": "The energy to part the interface into two relaxed slabs, with the film still strained.", "shortest_distance_across_A": "The shortest distance between an atom of the substrate and one of the film.", "contact_potential_eV": "The film's work function less the substrate's, on the bare faces that join."}, "search": ["the learned potential PET-MAD, with D3's dispersion, relaxed 32 placings, and has a work of separation of 2.91 J/m² for this one", "Pt₂Si ends, before relaxing and in one cell of its face, in Pt, Si at 0.8 Å, Pt at 1.6 Å", "ScGe₂ ends, before relaxing and in one cell of its face, in ScGe₂, ScGe₂ at 1.9 Å"], "other_endings": [], "bonding": "shortest distance across 2.38 Å (Ge–Pt, the film's atom first); contacts within 1.17 times their covalent radii and 0.7 Å of both atoms' shortest: Ge–Pt 10.7 per nm² at 2.38–2.71 Å, Sc–Pt 8.9 per nm² at 2.75–3.32 Å, Sc–Si 1.8 per nm² at 2.84 Å", "structure": {"cell_A": [[3.938, 0.0, 0.0], [0.0, 14.278, 0.0], [0.0, 0.0, 38.4]], "symbols": "Pt Si Pt Pt Si Pt Pt Si Pt Pt Si Pt Pt Si Pt Pt Si Pt Pt Si Pt Pt Si Pt Pt Si Pt Pt Si Pt Pt Si Pt Pt Si Pt Pt Si Pt Pt Si Pt Pt Si Pt Pt Si Pt Sc Ge Ge Sc Ge Ge Sc Ge Ge Sc Ge Ge Sc Ge Ge Sc Ge Ge Sc Ge Ge Sc Ge Ge Sc Ge Ge Sc Ge Ge Sc Ge Ge Sc Ge Ge Sc Ge Ge Sc Ge Ge", "substrate_atoms": 48, "positions_from_the_learned_potential_A": [[1.97, 8.72, 6.88], [3.94, 7.52, 7.36], [3.94, 9.93, 8.32], [3.94, 7.56, 9.9], [3.94, 9.91, 10.73], [1.97, 8.69, 11.53], [3.94, 9.78, 13.18], [1.97, 8.55, 14.01], [0.0, 7.32, 14.84], [1.97, 8.47, 16.46], [0.0, 7.28, 17.33], [3.94, 9.65, 18.0], [3.94, 12.29, 6.88], [1.97, 11.08, 7.36], [1.97, 13.5, 8.32], [1.97, 11.13, 9.9], [1.97, 13.48, 10.73], [3.94, 12.26, 11.53], [1.97, 13.35, 13.18], [0.0, 12.11, 13.97], [1.97, 10.89, 14.8], [0.0, 12.06, 16.39], [1.97, 10.92, 17.3], [1.97, 13.31, 17.94], [1.97, 1.59, 6.88], [3.94, 0.38, 7.36], [3.94, 2.79, 8.32], [3.94, 0.42, 9.9], [3.94, 2.77, 10.73], [1.97, 1.55, 11.53], [3.94, 2.64, 13.18], [1.97, 1.43, 13.96], [0.0, 0.19, 14.77], [1.97, 1.38, 16.36], [3.94, 0.16, 17.19], [0.0, 2.46, 18.04], [3.94, 5.16, 6.88], [1.97, 3.95, 7.36], [1.97, 6.36, 8.32], [1.97, 3.99, 9.9], [1.97, 6.34, 10.73], [3.94, 5.12, 11.53], [1.97, 6.21, 13.18], [0.0, 5.0, 14.01], [1.97, 3.78, 14.82], [0.0, 4.93, 16.49], [1.97, 3.69, 17.3], [1.97, 5.99, 18.22], [0.01, 0.77, 31.43], [0.01, 5.92, 31.52], [1.98, 2.85, 31.32], [1.98, 5.18, 29.52], [1.97, 0.31, 29.5], [0.01, 3.08, 29.67], [0.0, 0.92, 27.56], [0.0, 5.75, 27.58], [1.97, 3.02, 27.55], [1.97, 5.16, 25.69], [1.97, 0.31, 25.69], [0.01, 3.06, 25.69], [0.0, 0.9, 23.8], [0.0, 5.76, 23.67], [1.98, 3.02, 23.69], [1.97, 5.11, 21.69], [1.97, 0.33, 21.9], [0.0, 3.02, 21.87], [0.01, 0.51, 19.98], [0.0, 5.87, 19.82], [1.98, 2.71, 19.89], [1.98, 7.91, 31.43], [1.98, 13.06, 31.52], [0.01, 9.99, 31.32], [0.01, 12.32, 29.52], [0.01, 7.44, 29.5], [1.98, 10.22, 29.67], [1.97, 8.06, 27.56], [1.97, 12.89, 27.58], [0.0, 10.16, 27.55], [0.0, 12.3, 25.69], [0.0, 7.45, 25.69], [1.98, 10.2, 25.69], [1.97, 7.98, 23.77], [1.97, 12.92, 23.87], [0.01, 10.11, 23.86], [0.0, 12.33, 22.13], [0.0, 7.55, 21.74], [1.98, 10.13, 21.92], [1.97, 8.3, 19.77], [1.98, 12.66, 20.23], [0.01, 10.47, 20.23]], "relaxed_positions_A": [[1.97, 8.72, 6.88], [3.94, 7.52, 7.36], [3.94, 9.93, 8.32], [3.94, 7.56, 9.9], [3.94, 9.91, 10.73], [1.97, 8.69, 11.53], [3.94, 9.78, 13.18], [1.97, 8.55, 14.01], [0.0, 7.33, 14.83], [1.97, 8.45, 16.47], [0.0, 7.27, 17.33], [3.94, 9.64, 18.02], [3.94, 12.29, 6.88], [1.97, 11.08, 7.36], [1.97, 13.5, 8.32], [1.97, 11.13, 9.9], [1.97, 13.48, 10.73], [3.94, 12.26, 11.53], [1.97, 13.35, 13.18], [0.0, 12.11, 13.98], [1.97, 10.88, 14.8], [0.0, 12.05, 16.39], [1.97, 10.89, 17.29], [1.97, 13.31, 17.94], [1.97, 1.59, 6.88], [3.94, 0.38, 7.36], [3.94, 2.79, 8.32], [3.94, 0.42, 9.9], [3.94, 2.77, 10.73], [1.97, 1.55, 11.53], [3.94, 2.64, 13.18], [1.97, 1.42, 13.95], [0.0, 0.19, 14.77], [1.97, 1.38, 16.34], [3.94, 0.15, 17.2], [0.0, 2.45, 18.0], [3.94, 5.16, 6.88], [1.97, 3.95, 7.36], [1.97, 6.36, 8.32], [1.97, 3.99, 9.9], [1.97, 6.34, 10.73], [3.94, 5.12, 11.53], [1.97, 6.21, 13.18], [0.0, 5.0, 14.01], [1.97, 3.8, 14.82], [0.0, 4.93, 16.49], [1.97, 3.68, 17.29], [1.97, 5.94, 18.28], [0.01, 0.78, 31.47], [0.01, 5.92, 31.56], [1.98, 2.86, 31.35], [1.98, 5.19, 29.56], [1.97, 0.31, 29.54], [0.01, 3.08, 29.71], [0.0, 0.92, 27.6], [0.0, 5.76, 27.62], [1.97, 3.03, 27.59], [1.97, 5.16, 25.73], [1.97, 0.32, 25.73], [0.01, 3.06, 25.73], [0.0, 0.91, 23.85], [0.0, 5.76, 23.69], [1.97, 3.03, 23.73], [1.97, 5.11, 21.72], [1.97, 0.31, 21.94], [0.0, 3.02, 21.86], [0.0, 0.57, 20.01], [0.0, 5.78, 19.83], [1.97, 2.69, 19.85], [1.98, 7.92, 31.47], [1.98, 13.06, 31.56], [0.01, 10.0, 31.35], [0.01, 12.32, 29.56], [0.0, 7.45, 29.54], [1.98, 10.22, 29.71], [1.97, 8.06, 27.6], [1.97, 12.89, 27.62], [0.0, 10.17, 27.59], [0.0, 12.3, 25.73], [0.0, 7.45, 25.73], [1.97, 10.2, 25.73], [1.97, 7.99, 23.79], [1.97, 12.93, 23.91], [0.0, 10.11, 23.92], [0.0, 12.35, 22.18], [0.0, 7.5, 21.74], [1.97, 10.14, 21.95], [1.97, 8.31, 19.79], [1.97, 12.68, 20.24], [0.0, 10.55, 20.23]], "largest_force_eV_per_A": 0.058}, "run_times": ["structure search with the learned potential PET-MAD and D3 (90 atoms): 198 s on 16 vCPUs (AMD EPYC).", "r²SCAN+rVV10 relaxation of a slab in our DFT code, 3 runs (42 to 90 atoms): 89 to 234 s each on 16 vCPUs (Intel Xeon).", "r²SCAN+rVV10 single point of a slab in our DFT code, 3 runs (42 to 90 atoms): 42 to 394 s each on 16 vCPUs (Intel Xeon)."]}